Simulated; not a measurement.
{"material": "rock-salt MgO with 1 B for Mg and 1 Li for Mg in 16 formula units, in the lowest arrangement found, stress-free", "wanted": "its permittivity, soft modes and gap, as a capacitor's dielectric", "series": ["rock-salt MgO with 1 M for Mg and 1 Li for Mg in 16 formula units, in the lowest arrangement found, stress-free: M changes", "rock-salt MgO with n times 1 B for Mg and 1 Li for Mg, in the lowest arrangement found, stress-free: the share changes", "rock-salt MgO with 1 B for Mg in 16 formula units, made neutral, in the lowest arrangement found, stress-free: what makes it neutral changes"], "method": "Plane-wave PAW DFT in VASP 6.6.1 (a patched build, r10), at 0 K and without spin, in a neutral periodic cell, Mg₁₄BLiO₁₆. It has a cutoff of 600 eV, mostly the GW potentials, a correction for Pulay stress, and 16 k-points, moved a quarter of a step off Γ. The learned potential PET-MAD relaxed all 2 distinct arrangements of the added and missing atoms. It then searched for distortions from 35 shaken starts, and PBEsol relaxed its lowest 2 minima and went on from the lowest. Each functional relaxed the atoms and the lattice itself, and went on downhill wherever a vibration at Γ was unstable, alone or with a strain, whose stiffness was taken from the learned potential. So only distortions with this cell's period were tried. Force constants are by central differences: along all 93 directions in PBEsol, and along the soft and polar ones (7 in r²SCAN+rVV10 and 7 in the LDA) in the others, with PBEsol's between the rest. Optical permittivities and Born charges are by perturbation theory, which VASP doesn't have for meta-GGAs. So each permittivity that is labelled r²SCAN+rVV10 has that functional's structure and forces, but PBEsol's optical part and Born charges on that structure. For fields of 1 MV/cm, the atoms are relaxed at fixed strain under the field's forces on their zero-field Born charges, with the symmetry that the field leaves. Gaps are on a finer mesh through Γ. A hybrid's is for the r²SCAN+rVV10 structure, as PBEsol's gap there plus the hybrid's change from it on a coarse mesh. The dielectric-dependent hybrid is PBE0 with its share of exact exchange set to 1 over PBEsol's mean optical permittivity there.", "definitions": "Permittivities are relative and at fixed strain, for one domain with classical ions at 0 K, and have no part from moving walls, hopping defects or carriers. a, b and c are the conventional axes of the ideal rock-salt structure, as this cell deforms them. Where it shears them, values along a, b and c are along the three perpendicular directions that lie nearest to them. A mean is a third of the trace. A numerical range is for every force constant being 0.1 eV/Å² stiffer or softer, and a permittivity is given as over a value where a direction that carries a dipole is too flat to resolve. The permittivity between two fields is the change in electric displacement over the change in field, each applied to the relaxed cell. An axis's soft mode is the lowest transverse vibration that gives at least a tenth of the ions' permittivity along it, or else the one that gives most. Where several give about a tenth, a slight change in the forces can change which that is. A negative frequency is an imaginary one. A polar distortion is one that allows a polarisation which the ions on their ideal sites wouldn't, and may be only a dopant's off-centring. Shifts are from the nearest ideal sites, less the anions' mean shift. Their polarisation has no part from the electrons, and includes that of the atoms that move around a dopant or vacancy, which isn't ferroelectricity. Space groups hold within 0.012 Å, and coordinations are Hoppe's effective ones. A cell's framework is the bonds of the cations on Mg's sites, up to 1.3 times each one's mean length. The cell counts as its phase while it keeps most of the ideal framework's bonds, gains few others, and keeps roughly its shape, so it may be tilted, distorted, or rebuilt around a dopant.", "known_errors": ["Against measurements, where the first method is judged by marks that were set beforehand. In these checks alone, a cell with any polar distortion counts as having a 1/ε of 0, since none of the measured crystals is ferroelectric.", "1/ε of rock-salt oxides at room temperature, in r²SCAN+rVV10, PBEsol and the LDA: 4 values are off by a mean 20%, 32% and 29%, or with signs −18%, −32% and −27% (mark 20%). That passes.", "1/ε between undoped oxides or their axes, in r²SCAN+rVV10, PBEsol and the LDA: 20 changes are off by 23%, 24% and 26% of their mean size (mark 50%); the sign is right in 20, 20 and 20 of 20 (mark 80%). That passes. Scored again afterwards, with each polar cell's own permittivity: 20 changes are off by 24%, 26% and 26% of their mean size; the sign is right in 20, 19 and 20 of 20.", "1/ε with doping or alloying, in rutile, perovskites and MgO, where Al in rutile has only a sign, in r²SCAN+rVV10, PBEsol and the LDA: 7 changes are off by 132%, 122% and 136% of their mean size (mark 50%); the sign is right in 8, 5 and 7 of 10 (mark 80%). That misses. Scored again afterwards, with each polar cell's own permittivity: 7 changes are off by 62%, 72% and 63% of their mean size; the sign is right in 8, 6 and 7 of 10.", "The permittivity in a field has no check against measurements for such oxides.", "Undoped oxides' soft modes at room temperature, in r²SCAN+rVV10, PBEsol and the LDA: 11 values are off by a mean 17%, 27% and 15%, or with signs −14%, −27% and −9% (mark 15%). That misses.", "Undoped oxides' lattice constants at room temperature, in r²SCAN+rVV10, PBEsol and the LDA: 12 values are off by a mean 0.2%, 0.3% and 1.2%, or with signs −0.2%, −0.3% and −1.2% (mark 0.5%). That passes.", "Undoped oxides' optical permittivity, which for the first method is PBEsol's on its structure, in r²SCAN+rVV10, PBEsol and the LDA: 7 values are off by a mean 15%, 16% and 15%, or with signs 15%, 16% and 15% (mark 10%). That misses.", "Undoped oxides' gaps, mostly optical ones, in HSE06, the dielectric-dependent hybrid, r²SCAN+rVV10, PBEsol and the LDA: 18 values are off by a mean 8%, 6%, 29%, 42% and 40%, or with signs −2.6%, 3.0%, −29%, −42% and −40% (mark 10%); 11 changes are off by 38%, 20%, 38%, 48% and 43% of their mean size (mark 50%); the sign is right in 10, 11, 10, 9 and 10 of 11 (mark 80%). That passes.", "Measured films of about Mg₁₃Be₃O₁₆ have a permittivity of 18 (Lee and others), nearly twice MgO's, which this method misses: r²SCAN+rVV10 gives about 9.6, against MgO's 9.5.", "A finer k-mesh moved a soft mode's force constant by up to 0.1 eV/Å² in rutile, anatase and SrTiO₃, which is about 3% of a permittivity of 100, and 30% of one of 1,000. Equivalent axes can differ by as much. Four cases were repeated whole on finer meshes, which moved their gaps by under 1%.", "In the first 63 repeats in Quantum ESPRESSO, with other potentials, PBEsol's 1/ε differed by a median 3%. Soft crystals differed more: KTaO₃'s permittivity was about 330 here and 2,500 there, and BaO's 109 and 75.", "A doped cell is one arrangement, and not an average over them. So the arrangement, and the cell's shape, can decide the sign of a change, and of a trend with the share.", "The learned potential slightly favours polar forms. Of the first 135 cells that were searched again from another seed, two ended lower, by 1 and 4 meV per formula unit. "], "static_permittivity_along_a_b_c": {"r²SCAN+rVV10": [10.0, 9.4, 9.4], "PBEsol": [10.8, 10.1, 10.1], "LDA": [9.99, 9.39, 9.39]}, "mean_static_permittivity": {"r²SCAN+rVV10": 9.61, "PBEsol": 10.3, "LDA": 9.59}, "principal_static_permittivities": {"r²SCAN+rVV10": [9.16, 9.58, 10.1], "PBEsol": [9.8, 10.3, 10.9], "LDA": [9.19, 9.55, 10.0]}, "optical_permittivity_along_a_b_c": {"PBEsol on the r²SCAN+rVV10 structure": [3.16, 3.15, 3.15], "PBEsol": [3.18, 3.16, 3.16], "LDA": [3.12, 3.11, 3.11]}, "along a (the most polarisable axis in PBEsol)": {"static_permittivity's_numerical_range": {"r²SCAN+rVV10": [9.92, 10.1], "PBEsol": [10.7, 10.9], "LDA": [9.9, 10.1]}, "permittivity_between_fields_of_±1_MV_per_cm": {"r²SCAN+rVV10": 10.0, "PBEsol": 10.8, "LDA": 10.0}, "polarisation_gained_in_each_field_uC_per_cm2": {"r²SCAN+rVV10": [0.8, 0.8], "PBEsol": [0.87, 0.87], "LDA": [0.8, 0.8]}, "energy_stored_in_each_field_J_per_cm3": {"r²SCAN+rVV10": [0.4, 0.4], "PBEsol": [0.43, 0.43], "LDA": [0.4, 0.4]}}, "soft_mode_along_a_b_c_per_cm": {"r²SCAN+rVV10": [399, 448, 448], "PBEsol": [379, 427, 427], "LDA": [396, 446, 446]}, "its_share_of_the_ions'_permittivity": {"r²SCAN+rVV10": [0.15, 0.12, 0.12], "PBEsol": [0.21, 0.12, 0.12], "LDA": [0.12, 0.12, 0.12]}, "the_cell's_lowest_and_highest_optical_vibration_per_cm": {"PBEsol": [185, 1184]}, "gap_eV": {"r²SCAN+rVV10": 5.17, "PBEsol": 4.18, "LDA": 4.49, "HSE06": 6.15, "dielectric-dependent hybrid": 7.59}, "dielectric-dependent_hybrid's_share_of_exact_exchange": 0.317, "space_group": {"r²SCAN+rVV10": "Cm, with a polar distortion", "PBEsol": "Cm, with a polar distortion", "LDA": "Cm, with a polar distortion"}, "a_b_c_A": {"r²SCAN+rVV10": [4.205, 4.177, 4.177], "PBEsol": [4.231, 4.201, 4.201], "LDA": [4.176, 4.151, 4.151]}, "angles_deg": {"r²SCAN+rVV10": [89.3, 89.5, 89.5], "PBEsol": [89.3, 89.5, 89.5], "LDA": [89.4, 89.5, 89.5]}, "volume_per_formula_unit_A3": {"r²SCAN+rVV10": 18.34, "PBEsol": 18.66, "LDA": 17.98}, "mean_polar_shift_of_Mg_along_a_b_c_A": {"r²SCAN+rVV10": [0.04, 0.02, 0.02], "PBEsol": [0.042, 0.021, 0.021], "LDA": [0.04, 0.02, 0.02]}, "polarisation_of_the_ions'_shifts_by_formal_charges_uC_per_cm2": {"r²SCAN+rVV10": 24.7, "PBEsol": 24.8, "LDA": 24.9}, "what_explains_them_in_r²SCAN+rVV10": {"by_element": {"Mg": {"mean_bond_A": 2.083, "shortest_bond_A": 1.956, "coordination": 5.7, "largest_shift_A": 0.18, "mean_PBEsol_born_charge_along_a_b_c_e": [1.96, 1.97, 1.97]}, "B": {"mean_bond_A": 1.408, "shortest_bond_A": 1.397, "coordination": 3.0, "largest_shift_A": 1.02, "mean_PBEsol_born_charge_along_a_b_c_e": [2.32, 2.3, 2.3]}, "Li": {"mean_bond_A": 2.063, "shortest_bond_A": 1.946, "coordination": 5.2, "largest_shift_A": 0.25, "mean_PBEsol_born_charge_along_a_b_c_e": [1.06, 1.0, 1.0]}, "O": {"largest_shift_A": 0.35, "mean_PBEsol_born_charge_along_a_b_c_e": [-1.93, -1.93, -1.93]}}, "framework's_bonds": {"ideal": 96, "lost": 3, "new": 0}, "valence_edge": {"over_the_mean_potential_at_the_oxygen_cores_eV": 121.72, "elements'_shares": {"O": 0.97}}, "conduction_edge": {"over_the_mean_potential_at_the_oxygen_cores_eV": 126.9, "elements'_shares": {"O": 0.49, "Mg": 0.41, "B": 0.09}}}, "changes": {"from": "rock-salt MgO, stress-free", "1000 over the mean static permittivity": {"r²SCAN+rVV10": -1.6, "PBEsol": -2.1, "LDA": -2.0, "methods_agree_on_the_sign": "yes"}, "the permittivity between fields of ±1 MV/cm along the most polarisable axis": {"r²SCAN+rVV10": 0.53, "PBEsol": 0.7, "LDA": 0.6, "methods_agree_on_the_sign": "yes"}, "the gap, in eV": {"r²SCAN+rVV10": -0.58, "PBEsol": -0.47, "LDA": -0.55, "HSE06": -0.51, "dielectric-dependent hybrid": -0.52, "methods_agree_on_the_sign": "yes"}}, "r²SCAN+rVV10_structure": {"cell_A": [[4.241, 4.219, 4.219], [4.205, 4.171, -4.135], [-4.205, 4.135, -4.171]], "fractional_positions": {"Mg": "0.2582 0.0021 0.7357; 0.9828 0.2559 0.2393; 0.2582 0.2643 0.9979; 0.9828 0.7607 0.7441; 0.9907 0.5090 0.4910; 0.5132 0.2430 0.7570; 0.2417 0.5051 0.2563; 0.2417 0.7437 0.4949; 0.5016 0.9956 0.4972; 0.7509 0.9995 0.2409; 0.7403 0.2454 0.5019; 0.7403 0.4981 0.7546; 0.5016 0.5028 0.0044; 0.7509 0.7591 0.0005", "B": "0.1370 0.9911 0.0089", "Li": "0.5337 0.7248 0.2752", "O": "0.9988 0.0004 0.4995; 0.0223 0.1993 0.8007; 0.9988 0.5005 0.9996; 0.4940 0.0098 0.9902; 0.2216 0.0001 0.2087; 0.4989 0.4928 0.5072; 0.9967 0.7385 0.2615; 0.2399 0.5080 0.7516; 0.2399 0.2484 0.4920; 0.4890 0.2572 0.2470; 0.7321 0.0001 0.7341; 0.4890 0.7530 0.7428; 0.2216 0.7913 0.9999; 0.7498 0.4928 0.2582; 0.7321 0.2659 0.9999; 0.7498 0.7418 0.5072"}}, "run_times": ["a search with the learned potential PET-MAD (32 atoms): 72 s on 16 vCPUs (Intel Xeon).", "PBEsol relaxation in VASP, 3 runs (32 atoms): 60 to 130 s each on 32 vCPUs (AMD EPYC, Intel Xeon).", "PBEsol forces on displaced atoms in VASP, 8 runs (32 atoms): 306 to 550 s each on 32 vCPUs (AMD EPYC, Intel Xeon).", "r²SCAN+rVV10 relaxation in VASP (32 atoms): 313 s on 32 vCPUs (Intel Xeon).", "PBEsol permittivity and Born charges by perturbation theory in VASP, 2 runs (32 atoms): 254 to 289 s each on 32 vCPUs (AMD EPYC, Intel Xeon).", "r²SCAN+rVV10 forces on displaced atoms in VASP, 4 runs (32 atoms): 334 to 562 s each on 32 vCPUs (AMD EPYC, Intel Xeon).", "r²SCAN+rVV10 relaxation under constant forces in VASP, 2 runs (32 atoms): 358 to 403 s each on 32 vCPUs (Intel Xeon).", "r²SCAN+rVV10 levels on a fine mesh in VASP (32 atoms): 169 s on 32 vCPUs (Intel Xeon).", "PBEsol relaxation under constant forces in VASP, 2 runs (32 atoms): 71 to 72 s each on 32 vCPUs (Intel Xeon).", "PBEsol levels on a fine mesh in VASP, 2 runs (32 atoms): 75 to 120 s each on 32 vCPUs (AMD EPYC, Intel Xeon).", "LDA relaxation in VASP (32 atoms): 102 s on 32 vCPUs (Intel Xeon).", "LDA forces on displaced atoms in VASP, 2 runs (32 atoms): 53 to 302 s each on 32 vCPUs (AMD EPYC, Intel Xeon).", "LDA permittivity and Born charges by perturbation theory in VASP (32 atoms): 226 s on 32 vCPUs (Intel Xeon).", "LDA relaxation under constant forces in VASP, 2 runs (32 atoms): 62 to 92 s each on 32 vCPUs (AMD EPYC, Intel Xeon).", "LDA levels on a fine mesh in VASP (32 atoms): 75 s on 32 vCPUs (Intel Xeon).", "HSE06 single point in VASP (32 atoms): 531 s on 32 vCPUs (AMD EPYC).", "dielectric-dependent hybrid single point in VASP (32 atoms): 691 s on 32 vCPUs (AMD EPYC)."]}